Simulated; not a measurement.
{"formula": "Mg2Cu3Ge", "space_group": "P6_3/mmc", "property": "Bader charges", "method": {"name": "r²SCAN, with Bader's analysis of the density", "program": "our DFT code", "known_error": "In our tests on over 100 crystals, our DFT code's and VASP's mean charges of an element differed by 0.01 e in the median, and by about 0.3 e at most, in perchlorates, where our DFT code's match a calculation with all the electrons."}, "notes": ["A Bader charge is not an oxidation state: in a salt it's usually smaller, and in an alloy it also counts how the atoms share the space.", "Our own script averages the atoms' charges, and gives any maximum of the density on a bond between two like atoms of a non-metal or metalloid to those atoms.", "Electrons between the atoms, as in an electride, count as an atom's unless the density has a maximum there."], "values": {"mean_charges_e": {"Mg": 1.59, "Cu": -0.72, "Ge": -1.03}, "mean_basin_volumes_Å3": {"Mg": 6.0, "Cu": 17.6, "Ge": 22.1}}, "structure": {"cell": {"a": 5.01, "c": 7.996}, "sites": [["Mg", "4f", "1/3", "2/3", 0.0629], ["Cu", "6h", 0.8294, 0.6588, 0.25], ["Ge", "2a", 0, 0, 0]], "relaxed_in": "r²SCAN", "starting_structure": "a calculated one from the Materials Project"}, "ground_state": {"method": "r²SCAN", "program": "our DFT code", "energy_above_hull_meV_per_atom": 0, "magnetic_order": "none"}, "run_times": {"this_property": ["Our DFT code, r²SCAN single point with Bader charges (12 atoms, 700 k-points): 33 s on 4 vCPUs (AMD EPYC)."]}}